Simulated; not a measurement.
{"formula": "NaMgNiAtO6", "space_group": "P312", "property": "magnetic ordering temperature, exchange couplings and magnons", "method": {"name": "r²SCAN+U (U = 2.4 eV on Ni) fit to collinear orders' energies, with a classical Monte Carlo", "program": "The DFT code and UppASD 6.0.2", "known_error": "On oxides and fluorides with a U it was mostly too low, and came within a quarter of the measured ordering temperature for 7 of 9 in our first test but only 1 of 11 in a second, where it gave 0.1 to 2 times the measured one, and it was far too high for a ferromagnetic iodide."}, "notes": ["These values belong to the calculated collinear order, which may well not be the real one, and another order would have others.", "The couplings are from the energies of collinear orders, with the relaxed crystal held. 16 runs were made, in cells of up to 40 atoms. The k-meshes have 18 to 48 points.", "The model leaves out anisotropy, which can hold a collinear order against a small gain.", "The Curie–Weiss temperature is much rougher than an ordering temperature, and can have the wrong sign where couplings compete.", "A coupling's neighbours are the number of such pairs that an atom of its first site has, on average.", "With the same couplings, quantum spins S would have mean-field and Curie–Weiss temperatures (S + 1)/S times as large as these classical ones.", "With a U the couplings and magnons may still be too strong. Classical spins order too low, which can hide that in the temperature.", "The values leave out spin–orbit coupling.", "The remaining notes are on the crystal's structure and ground state.", "Nearly all the compounds of At from which the hull is built are copies of like elements' compounds, so a missing competing phase is likelier than usual.", "Spin–orbit coupling, left out unless a result names it, is strong in At. In our r²SCAN tests it raised four astatides' formation energies by 0.2 eV per At atom, lowered KAtF₄'s by as much, and narrowed the astatides' gaps by up to 0.9 eV.", "In our tests on oxides of divalent Mn or Ni, the gap in r²SCAN with a U was mostly too narrow, by up to 1.8 eV.", "r²SCAN+U can choose the wrong magnetic order, or give one to a crystal that really has none."], "caution": "Some of these results are doubtful; see the notes after them.", "structure": {"cell": {"a": 5.286, "c": 5.807}, "sites": [["Na", "1a", 0, 0, 0], ["Mg", "1b", 0, 0, 0.5], ["Ni", "1d", "1/3", "2/3", 0.5], ["At", "1f", "2/3", "1/3", 0.5], ["O", "6l", 0.3429, 0.0115, 0.6828]], "relaxed_in": "r²SCAN+U (U = 2.4 eV on Ni)", "starting_structure": "a guess, made by putting other elements into another crystal's structure, with its cell estimated from like compounds, by learned potentials and a fit to DFT's volumes"}, "values": {"neel_temperature_K": null, "mean_field_temperature_K": null, "curie_weiss_temperature_K": -4.3, "model_keeps_the_order": false, "magnon_bandwidth_meV": null, "mean_spins_with_what_they_induce_μB": {"Ni": 2.0}, "chief_couplings": [{"pair": "Ni–Ni", "distance_Å": 5.29, "neighbours": 6, "spins": "67% opposed", "J_meV": -0.16}, {"pair": "Ni–Ni", "distance_Å": 7.85, "neighbours": 6, "spins": "33% opposed", "J_meV": 0.0}, {"pair": "Ni–Ni", "distance_Å": 9.16, "neighbours": 6, "spins": "67% opposed", "J_meV": -0.02}]}, "ground_state": {"method": "r²SCAN+U", "program": "dft", "energy_above_hull_meV_per_atom": 108, "magnetic_order": "antiferromagnetic"}, "notes_on_the_results": {"notes": ["They are fitted to E = −Σ J e·e over pairs of unit vectors, so a positive J favours parallel spins. There are 5 couplings, out to 9.2 Å, which take in those of longer bonds. Of the couplings, 2 are too small to tell from none, and taken as none. The fit misses the energies by 0.00 meV per spin, where those energies span 0.75 meV per spin.", "All of one atom's couplings add up to: Ni +0.36 meV. In such a sum each counts as positive where it favours this order. In the model, parallel spins lie 0.74 meV per spin above this order, with the structure held.", "Cooled in UppASD, the model ends in a spiral or canted state, 0.01 meV per spin below this order. That gain is 5.6% of the cooled state's energy. In that state the Ni–Ni pairs at 5.29 Å that are parallel in this order have a mean cosine of −0.50, and the Ni–Ni pairs at 5.29 Å that are opposed in this order have a mean cosine of −0.50.", "In a classical Monte Carlo (UppASD) the cooled state orders at 0.29 K, against 1.5 K in mean field. Since that state isn't the collinear order that was calculated, neither of its temperatures is given as a value. The order's stiffness depends on distant couplings, which stand in for all longer ones, so the Monte Carlo's figure is rough."]}, "run_times": {"this_property": ["r²SCAN+U single point, 6 runs (20 atoms, spin-polarised): from 59 s (48 k-points) to 2.4 min (36 k-points) on 4 vCPUs (Intel Xeon), summing to 10 min.", "r²SCAN+U single point, 10 runs (40 atoms, spin-polarised): from 50 s (24 k-points) to 2.9 min (18 k-points) on 16 vCPUs (Intel Xeon), summing to 14 min.", "UppASD, classical Heisenberg Monte Carlo temperature scan with the model's ground state (2 spins and 18 couplings per cell, supercells of some thousands of spins): 49 s on 16 vCPUs (AMD EPYC).", "Together these used 4.6 vCPU-hours."]}}